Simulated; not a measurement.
{"formula": "Pb3Pa2Se8", "space_group": "C2/m", "property": "vacancy", "of": {"defect": "Pa vacancy", "charge": 0}, "method": {"name": "r²SCAN+rVV10 supercell, relaxed in a fixed cell", "program": "dft", "known_error": "In 25 pure metals the vacancy's energy was 0.3 eV from the measured one on average and up to 1.1 eV off, and five vacancies other than O's in compounds with a gap were 0.2 to 1.1 eV too low; no alloy or metallic compound was checked, and of magnetic compounds only two oxides, whose O vacancies were 0.3 and 0.9 eV too high."}, "notes": ["It is in a supercell of 78 atoms that repeats every 13.7 Å.", "In the compound the chemical potential of Pa is at most its element's, and wherever it is lower, the vacancy costs less by as much.", "Only the neutral defect was calculated, though in a crystal with a gap a charged one may cost less.", "The values leave out spin–orbit coupling.", "The remaining notes are on the crystal's structure and ground state.", "Few compounds of Pa have been made, so a missing competing phase is likelier than usual.", "The ground state's two gaps alone don't show whether spin–orbit coupling has inverted the bands.", "Without spin–orbit coupling, the gap in r²SCAN+rVV10 of a compound of Pb, Bi or Po can be far wider than the real one, as it is in PbTe and Bi₂Te₃.", "With spin–orbit coupling a gap in r²SCAN+rVV10 is usually too narrow, unless the bands are inverted, so it needn't be nearer the real one than the gap without."], "values": {"formation_energy_with_its_atom_put_in_its_element_eV": 6.25, "the_same_with_no_atom_moved_eV": 9.65, "element_as": "tetragonal Pa (space group I4/mmm)", "change_of_net_moment_muB": 1.0}, "structure": {"cell": {"a": 14.749, "b": 8.49, "c": 6.87, "beta": 108.21}, "sites": [["Pb", "2a", 0, 0, 0], ["Pb", "4h", 0, 0.2583, 0.5], ["Pa", "4i", 0.2555, 0, 0.5187], ["Se", "4i", 0.1368, 0, 0.7471], ["Se", "4i", 0.3638, 0, 0.27], ["Se", "8j", 0.1432, 0.2379, 0.2623]], "relaxed_in": "r²SCAN+rVV10", "starting_structure": "a calculated one from the Alexandria database"}, "ground_state": {"method": "r²SCAN+rVV10", "program": "dft", "energy_above_hull_meV_per_atom": 74, "magnetic_order": "none"}, "notes_on_the_results": {"notes": ["Relaxing moves the nearest atoms: 6 Se by between 1.28 Å inwards and 0.89 Å outwards. That counts only the distance from the site, and the whole move is up to 3.34 Å. The distances that shorten by 0.4 Å or more, to under 3.6 Å, are 1 Se–Se from 5.37 to 2.31 Å, 1 Se–Se from 3.92 to 2.38 Å, 1 Pa–Se from 5.07 to 3.21 Å, 1 Se–Se from 3.95 to 3.30 Å and 1 Se–Se from 4.25 to 3.57 Å.", "The crystal's gap in r²SCAN+rVV10 is 0.92 eV, and the vacancy leaves 1.0 empty states about 0.1 eV above the valence band.", "A learned potential (PET-OMat) gave DFT its first guess. It also pushed the atoms around this vacancy to look for other minima, and the lowest that it reached in that way led DFT to a higher form. Ten further starting structures for DFT had a new bond or two between the vacancy's anions, or one anion moved into the empty site. One of the first kind gave the lowest form. Also relaxed: the same site from a starting structure with bonded anions, 0.35 eV higher (its largest move is Se's 3.05 Å and its shortest new contact is Se–Se at 2.32 Å); the same site from a pushed guess, 0.53 eV higher (its largest move is Se's 2.58 Å and its shortest new contact is Se–Se at 2.39 Å); the same site from a starting structure with bonded anions, 0.90 eV higher (its largest move is Se's 2.42 Å and its shortest new contact is Se–Se at 2.32 Å); the same site from a starting structure with bonded anions, 1.10 eV higher; the same site from a starting structure with an anion in the empty site, 1.21 eV higher; the same site from a starting structure with an anion in the empty site, 1.31 eV higher; the same site from the undistorted crystal, 2.07 eV higher; the same site from a starting structure with bonded anions, 2.23 eV higher; the same site from a starting structure with bonded anions, 2.89 eV higher."]}, "run_times": {"this_property": ["The learned potential PET-OMat, relaxations of a supercell with a vacancy (77 atoms, 1 defect position): 76 s on 16 vCPUs (AMD EPYC).", "r²SCAN+rVV10 relaxation in a fixed cell, 25 runs (5 k-points): from 62 s (77 atoms, 7 steps) to 18 min (77 atoms, 32 steps) on 16 vCPUs, summing to 2.6 h.", "r²SCAN+rVV10 single point, 28 runs: from 15 s (13 atoms, 162 k-points) to 5.4 min (77 atoms, 3×3×3 k-mesh, spin-polarised) on 16 vCPUs, summing to 70 min.", "r²SCAN+rVV10 single point (13 atoms, 30 k-points): 30 s on 4 vCPUs (Intel Xeon).", "Together these used 60 vCPU-hours.", "Its runs, timed or not, include those on the perfect crystal, but not any shared ones behind its element's energy."]}}